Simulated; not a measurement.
{"formula": "KCuF3", "space_group": "P4/mbm", "property": "dielectric response", "method": {"name": "r²SCAN finite displacements for the vibrations and the Born charges, by forces and Berry phases, and HSE06 perturbation theory for the electronic permittivity, at 0 K, in its magnetic order", "program": "dft", "known_error": "In our tests of this method on magnetic insulators in which HSE06 gave a value, most of them with a U, the electronic permittivity was typically 5% from the measured one (12 crystals, whose mean errors reached 10%), and the static one typically 7% (15, many measured at room temperature, whose mean errors reached 21%)."}, "notes": ["Perturbation theory here doesn't take r²SCAN with spin, so the electronic permittivity is HSE06's, on the same structure.", "The indices and the reflectance, at normal incidence, hold well below the gap and above the vibrations, and the polarisability is by Clausius and Mossotti's relation. A single permittivity is a mean over directions, and the single index and the reflectance follow from the mean electronic permittivity. The principal indices are listed lowest first, and the birefringence is their spread.", "Tensors have x along a and y in the plane of a and b, and a Born tensor is that of the atom at its site's listed position, with a row for each direction of the field. An element's sites are numbered in the structure's order.", "The listed frequencies are harmonic, at Γ and transverse, with each degenerate set given once. Stability away from Γ wasn't calculated.", "The remaining notes are on the crystal's structure and ground state.", "r²SCAN can choose the wrong magnetic order, or give one to a crystal that really has none."], "caution": "Some of these results are doubtful; see the notes after them.", "values": {"static_permittivity": 6.66, "electronic_permittivity": 2.34, "ionic_permittivity": 4.32, "refractive_index": 1.53, "principal_refractive_indices": [1.523, 1.523, 1.546], "birefringence": 0.023, "reflectance_below_the_gap": 0.044, "electronic_polarisability_Å3_per_formula_unit": 4.89, "static_permittivity_tensor": [[6.86, 0, 0], [0, 6.86, 0], [0, 0, 6.26]], "electronic_permittivity_tensor": [[2.32, 0, 0], [0, 2.32, 0], [0, 0, 2.39]], "born_charges_e": [{"site": "K", "mean": 1.2, "tensor": [[1.21, 0.09, 0], [-0.09, 1.21, 0], [0, 0, 1.18]]}, {"site": "Cu", "mean": 2.11, "tensor": [[2.02, 0.41, 0], [0.41, 2.02, 0], [0, 0, 2.29]]}, {"site": "F1", "mean": -1.09, "tensor": [[-0.7, 0.15, 0], [0.15, -0.7, 0], [0, 0, -1.86]]}, {"site": "F2", "mean": -1.11, "tensor": [[-1.26, -0.44, 0], [-0.44, -1.26, 0], [0, 0, -0.8]]}], "infrared_active_frequencies_cm-1": [109, 126, 129, 157, 173, 219, 239, 260, 486, 493], "permittivity_that_each_adds": [0.19, 1.44, 0.59, 0.05, 0.0, 1.0, 0.47, 0.01, 0.23, 0.34], "other_optical_frequencies_cm-1": [84, 107, 109, 187, 217, 238, 357, 443, 482], "highest_polar_longitudinal_frequency_cm-1": 565}, "structure": {"cell": {"a": 5.827, "c": 3.907}, "sites": [["K", "2a", 0, 0, 0], ["Cu", "2c", 0, 0.5, 0.5], ["F", "2d", 0, 0.5, 0], ["F", "4h", 0.2288, 0.7288, 0.5]], "relaxed_in": "r²SCAN", "starting_structure": "a calculated one from the Materials Project"}, "ground_state": {"method": "r²SCAN", "program": "dft", "energy_above_hull_meV_per_atom": 0, "magnetic_order": "antiferromagnetic"}, "notes_on_the_results": {"notes": ["Of the 4.32 that the ions add to the mean permittivity, 1.44 comes from the vibration at 126 cm⁻¹ (kinetic energy 73% K, 14% F and 13% Cu), 1.00 from that at 219 cm⁻¹ (61% F and 36% Cu) and 0.59 from that at 129 cm⁻¹ (75% K and 15% Cu). The lowest vibration that adds 0.1 or more is at 109 cm⁻¹ (71% K and 23% Cu), and adds 0.19. The polar vibrations' mean frequency, weighted by what each adds and taken over inverse squares, is 157 cm⁻¹.", "The lowest optical vibration's kinetic energy is 100% F, and the highest one's 69% F and 31% Cu.", "Where the gap without exact exchange is narrow or closed, as it is here, HSE06's electronic permittivity can be far off.", "The structure's symmetry forbids piezoelectricity.", "For comparison, the crystal was relaxed again and calculated wholly in PBEsol, with a U of 7 eV on Cu. Its volume there is 1.0% larger. Its gap on the k-mesh is then 2.79 eV. That gives a mean electronic permittivity of 2.64 and a static one of 8.71, with the lowest vibration at 56 cm⁻¹. That relaxation, and any run in PBEsol with phonons or Berry phases, count in this record's times, but not in its values.", "The remaining notes are on the crystal's structure and ground state.", "Without a U, the gap in r²SCAN of a compound with moments on an open d shell can be several times too narrow."]}, "run_times": {"this_property": ["r²SCAN finite-difference Γ-point phonons with their ground state (20 atoms, 96 k-points, spin-polarised): 96 s on 16 vCPUs (AMD EPYC).", "r²SCAN single point with Berry-phase polarisation, 10 runs (20 atoms, 245 k-points, spin-polarised): 8 to 46 s each on 16 vCPUs (AMD EPYC), summing to 4.5 min.", "HSE06 single point (20 atoms, 36 k-points, spin-polarised): 33 s on 16 vCPUs (AMD EPYC).", "HSE06 DFPT permittivity and Born charges with their ground state (20 atoms, 36 k-points, further k-points of its own for the field's response, spin-polarised): 2.7 min on 32 vCPUs (AMD EPYC).", "PBEsol+U single point, 5 runs (20 atoms, spin-polarised): from 9 s (36 k-points, light settings) to 25 s (150 k-points) on 4 vCPUs (AMD EPYC), summing to 69 s.", "PBEsol+U search for the lowest filling of the orbitals, 2 runs (20 atoms, 8 k-points, spin-polarised, light settings): 5 to 15 s each on 4 vCPUs (AMD EPYC).", "PBEsol+U relaxation (20 atoms, 36 k-points, spin-polarised, 6 steps): 18 s on 4 vCPUs (AMD EPYC).", "PBEsol+U single point with band energies, 2 runs (20 atoms, 150 k-points, spin-polarised): 10 s (bands at 45 k-points) and 13 s (bands at 17 k-points) on 16 vCPUs (AMD EPYC).", "PBEsol+U DFPT Γ-point phonons, permittivity and Born charges with their ground state (20 atoms, 64 k-points, further k-points of its own for the field's response, spin-polarised): 80 s on 16 vCPUs (AMD EPYC).", "Together these used 3.8 vCPU-hours."]}}